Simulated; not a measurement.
{"formula": "Sc3PdZn2", "space_group": "P-3m1", "property": "relaxed structure and formation energy", "method": {"name": "r²SCAN", "program": "dft", "known_error": "On alloys and other crystals with few anions or none in our tests, it missed measured formation enthalpies by 0.05 eV per atom and volumes by 1.5% on average. Its competing phases and elements may have used any of our builds. Put on one zero, their energies agreed within 0.13 meV per atom in nine of ten, but about one magnetic run in fifty ended in another state."}, "notes": ["A learned potential took the relaxation's first steps, and DFT finished it. No distortion of lower symmetry was looked for, except any that an order of spins or orbitals brings, so the crystal may be unstable against one.", "The hull is built from a list of measured and predicted phases of these elements, in the same method. Most of those were relaxed by a learned potential and then loosely by DFT, which in a few left the potential's cell as it was.", "In our tests the cohesive energies of 22 transition metals missed by 0.4 eV per atom on average, and a compound carries its elements' errors in proportion.", "The states at the Fermi level are averaged over about 0.1 eV.", "A label such as Sc1 counts that element's sites, in the structure's order.", "The formation energy is relative to hcp Sc (ferromagnetic in r²SCAN, unlike the real metal; the moments lower that metal by about 40 meV per Sc atom), fcc Pd (ferromagnetic in r²SCAN, unlike the real metal; the moments lower that metal by about 10 meV per Pd atom) and hcp Zn.", "Our list of phases has no other structure of this formula, so none was compared."], "values": {"formation_energy_eV_per_atom": -0.572, "energy_above_hull_meV_per_atom": 6, "cohesive_energy_eV_per_atom": 3.76, "band_gap_eV": 0.0, "states_at_fermi_level_per_eV_per_atom": 0.63, "unenhanced_sommerfeld_coefficient_mJ_per_K2_per_mol_of_atoms": 1.49, "density_g_per_cm3": 5.64, "volume_Å3_per_atom": 18.25, "magnetic_order": "none", "dimensions_of_bonding": 3, "is_polar": false, "nearest_neighbours_Å": {"Sc–Zn": 2.85, "Sc–Pd": 2.86}, "neighbours": {"Sc1": "6 Zn at 2.86 Å, 2 Pd at 2.87 Å and 6 Sc at 3.33 Å", "Sc2": "5 Zn (1 at 2.85 and 4 at 2.90 Å), 3 Pd at 2.86 Å and 6 Sc (3 at 3.29 and 3 at 3.33 Å)", "Pd": "8 Sc (6 at 2.86 and 2 at 2.87 Å) and 6 Zn at 3.35 Å", "Zn": "8 Sc (1 at 2.85, 3 at 2.86 and 4 at 2.90 Å), 3 Zn at 3.26 Å and 3 Pd at 3.35 Å"}, "lowest_mixture_of_other_formulas": [{"formula": "Sc4PdZn3", "space_group": "P4/mmm", "share_of_atoms": 0.8, "formation_energy_eV_per_atom": -0.535, "structure_is_from": "Alexandria"}, {"formula": "Sc3Pd2Zn", "space_group": "P4/mmm", "share_of_atoms": 0.2, "formation_energy_eV_per_atom": -0.746, "structure_is_from": "OQMD"}], "energy_above_that_mixture_meV_per_atom": 6}, "structure": {"cell": {"a": 4.69, "c": 5.749}, "sites": [["Sc", "1a", 0, 0, 0], ["Sc", "2d", "1/3", "2/3", 0.3378], ["Pd", "1b", 0, 0, 0.5], ["Zn", "2d", "1/3", "2/3", 0.8422]], "relaxed_in": "r²SCAN", "before_relaxation": {"source": "a calculated one from the Alexandria database", "space_group": "P-3m1", "cell": {"a": 4.719, "c": 5.774}, "sites": [["Sc", "1a", 0, 0, 0], ["Sc", "2d", "1/3", "2/3", 0.3372], ["Pd", "1b", 0, 0, 0.5], ["Zn", "2d", "1/3", "2/3", 0.8426]]}}, "notes_on_the_results": {"notes": ["No lower state came from starting with parallel or opposed spins."]}, "run_times": {"relaxation_and_ground_state": ["The learned potential PET-MAD, first guess at the structure, which DFT may not use (6 atoms): 15 s on 4 vCPUs (AMD EPYC).", "r²SCAN single point, 10 runs: from 6 s (6 atoms, 288 k-points, light settings) to 16 s (12 atoms, 144 k-points, spin-polarised, light settings) on 4 vCPUs (AMD EPYC), summing to 1.8 min.", "r²SCAN single point (12 atoms, 144 k-points, spin-polarised, light settings): 12 s on 16 vCPUs (AMD EPYC).", "r²SCAN relaxation (6 atoms, 448 k-points, 4 steps): 14 s on 4 vCPUs (AMD EPYC).", "r²SCAN single point with band energies (6 atoms, 525 k-points, bands at 231 k-points): 16 s on 4 vCPUs (AMD EPYC).", "Together these used 13 vCPU-minutes."]}}